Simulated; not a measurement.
{"formula": "LaGdCu2O2Te2", "space_group": "P4mm", "property": "Mössbauer parameters", "of": {"nucleus": "155Gd"}, "method": {"name": "r²SCAN", "program": "dft", "known_error": "In our tests its isomer shifts missed 17 measured ones by 0.02 mm/s on average, of a range of 0.7."}, "notes": ["The parameters are for atoms at rest. Velocities are for the γ ray of 86.5 keV. The coupling is eQVzz, for the ground level's tabulated quadrupole moment Q of +1270 mb (Stone, IAEA, INDC(NDS)-0833, 2021).", "The isomer shift is against a source in SmPd₃, from the density at the nucleus by a straight line that is fitted to the measured shifts of 17 sites. Thirteen of those sites are in closely related silicides, and none is in an oxide. In our tests on three metals, Vzz was 0.4 to 1.6 times the measured one.", "Spin–orbit coupling is left out, which can move the gradients at and beside Gd and Te. In our tests it moved some heavy elements' by next to nothing, and Bi's in Bi₂Se₃ by over half.", "The gradients are those of the magnetic state, whose order, uneven filling of the orbitals or slight distortion can give a site a gradient or an asymmetry that the structure's symmetry forbids.", "The remaining notes are on the crystal's structure and ground state.", "The gap in r²SCAN is typically 20 to 30% too narrow, by our tests.", "With spin–orbit coupling a gap in r²SCAN is usually too narrow, so it needn't be nearer the real one than the gap without.", "r²SCAN can choose the wrong magnetic order, or give one to a crystal that really has none."], "values": {"sites": {"Gd": {"isomer_shift_mm_per_s": 0.57, "quadrupole_coupling_mm_per_s": 8.43, "Vzz_1e21_V_per_m2": 19.2, "asymmetry": 0, "Vzz_axis": "along c"}}}, "structure": {"cell": {"a": 4.099, "c": 9.388}, "sites": [["La", "1a", 0, 0, 0], ["Gd", "1b", 0.5, 0.5, 0.2443], ["Cu", "2c", 0.5, 0, 0.6214], ["O", "2c", 0.5, 0, 0.1308], ["Te", "1a", 0, 0, 0.4431], ["Te", "1b", 0.5, 0.5, 0.7991]], "relaxed_in": "r²SCAN", "starting_structure": "a calculated one from the Open Quantum Materials Database"}, "ground_state": {"method": "r²SCAN", "program": "dft", "energy_above_hull_meV_per_atom": 29, "magnetic_order": "antiferromagnetic"}, "notes_on_the_results": {"notes": ["No hyperfine field is given, since in our tests at Eu and Gd its contact part was 3 to 8 times the whole measured field."]}, "run_times": {"this_property": ["r²SCAN single point with electric field gradients (16 atoms, 128 k-points, spin-polarised): 4.6 min on 4 vCPUs (Intel Xeon)."]}}